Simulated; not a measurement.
{"material": "amorphous SiO₂/largely crystalline HfO₂ with an oxide layer of 75% Ce and 25% Lu", "family": "dipole layers between amorphous silica and largely crystalline hafnia", "design": {"dopant": "Lu", "codopant": "Ce", "share": 75}, "added_cations_1e14_per_cm2": {"Ce": 5.44, "Lu": 1.81}, "method": "Learned potentials made this structure. NEP89 quenched the two films, and PET-MAD relaxed them, and then, with every mass set to 25 u, melted the middle of the stack at 5000 K, held it at 3200 K for 4.5 ps, cooled it to 1400 K in 9 ps and then to 100 K, and relaxed it. r²SCAN at 500 eV (PAW, Γ point, dipole correction) then relaxed it for up to 12 steps, towards 0.12 eV/Å. Atoms tagged 0 stayed where the potentials put them, and those tagged 2 moved as one body. The undoped stacks' and crystalline oxides' values were calculated beforehand in the DFT code, with the same PAW files. A threshold shift is the vacuum step of a blank, which is the same stack with a layer of HfO₂, less this stack's.", "check_against_measurements": "This method missed its check: for six elements, differences between mean shifts were 0.32 V off, where 0.25 was allowed and predicting no change gives 0.44. That supports a large change's direction, and not its size. The other quantities are unchecked. No measured shift was compared for Ce. No measured shift was compared for Lu.", "limits": "There is no silicon channel, gate metal or fixed charge, and the layer was put at the interface by hand. The potentials have no explicit long-range electrostatics. PET-MAD's energies favour large dipoles more than r²SCAN's do, so it probably exaggerates differences between layers. The slab's free faces can set its gap. The melt's height is fixed by an assumed volume for each oxide, which the added thickness mostly repeats.", "note": "This is one small glass. Its step scatters from glass to glass by 0.6 to 1.2 V, depending on the layer, so only the mean of many is a prediction. A state's shares are as the DFT code divides it among the atoms, and another division would give other shares.", "zero_of_the_shifts": "The blank only adds HfO₂ to HfO₂, which should shift nothing, yet its vacuum step lies 0.26 ± 0.05 V from that of the stack with no layer, for an unknown cause. So the zero of these shifts is unsure by about that much, and those from the blank were mostly more negative than the measured ones.", "threshold_shift_of_all_cells_V": {"mean": -0.427, "standard_error": 0.062, "cells": 127, "mean_from_the_stack_with_no_layer": -0.159}, "r2SCAN": {"vacuum_step_hafnia_less_silica_eV": -0.123, "slab_gap_eV": 0.632, "highest_filled_state_shares": {"O": 0.95, "Si": 0.0, "Hf": 0.04, "Ce": 0.0, "Lu": 0.0}, "lowest_empty_state_shares": {"O": 0.03, "Si": 0.0, "Hf": 0.0, "Ce": 0.96, "Lu": 0.0}, "threshold_shift_V": -1.495, "largest_force_left_eV_per_angstrom": 0.922, "dopants": {"Ce": {"effective_coordination_number": 4.09, "oxygen_bond_angstrom": 2.159, "share_of_its_oxygens_on_Si": 0.4, "share_of_its_oxygens_on_Hf": 0.72}, "Lu": {"effective_coordination_number": 4.58, "oxygen_bond_angstrom": 2.145, "share_of_its_oxygens_on_Si": 0.33, "share_of_its_oxygens_on_Hf": 0.67}}, "Si_O_Si_bridges": 38, "oxygens_on_one_Si": 20, "O_O_bonds": 0}, "structure_from_the_learned_potentials": {"cell_angstrom": [10.5, 10.5, 29.0], "elements": "O O O O Si O Si O O O O O Si O O Si Si Si O Si Si O O O Si O Si O O Si O O O Si O O O O O Si Si O O Si O O O O O Si Si O O O O O O Si Si O Si O O O Si Si O O Si O O Si O O Hf Hf O O O O O O O O O Hf Hf O Hf O Hf Hf Hf Hf O O Hf O Hf O O O O O O O O Hf Hf O Hf Hf Hf O O O Hf O O O O O O Hf O Hf O O O O O O Hf Hf O O O Hf O O O O Hf Hf Ce O O Ce O O Ce O Lu O O O O Ce Lu O Ce O O O O Ce O", "tags": "10110000110111101011100100001110110111110001000101110100000011100101001011211212112221121211122221221211121222221122222121121111121221211112221211111111111111111111111", "positions_angstrom": [[3.369, 9.806, 9.6], [8.443, 6.073, 7.599], [3.354, 5.168, 12.573], [5.296, 0.104, 11.604], [9.724, 2.888, 8.081], [2.887, 0.908, 7.785], [4.263, 3.494, 6.753], [10.034, 6.24, 5.59], [9.839, 0.288, 13.554], [9.458, 8.566, 11.929], [4.219, 4.968, 6.086], [9.44, 6.456, 10.198], [3.414, 3.47, 9.882], [2.929, 7.609, 10.811], [5.945, 5.617, 12.425], [7.697, 0.242, 5.61], [2.381, 9.646, 15.681], [8.454, 5.959, 5.966], [7.615, 10.403, 12.591], [5.659, 3.55, 14.935], [6.083, 9.869, 12.888], [3.634, 6.554, 7.948], [2.22, 6.694, 5.784], [3.253, 0.505, 15.818], [1.938, 1.7, 6.699], [7.77, 4.581, 5.376], [6.352, 8.117, 5.87], [4.83, 7.526, 5.726], [6.943, 1.942, 10.697], [6.132, 0.625, 10.285], [7.753, 4.386, 9.77], [3.028, 2.708, 5.997], [8.935, 8.782, 8.705], [8.839, 5.415, 9.084], [8.655, 2.882, 6.893], [9.132, 2.107, 9.373], [5.458, 0.039, 14.193], [5.189, 3.296, 13.364], [2.248, 4.536, 9.923], [8.191, 2.932, 10.456], [7.491, 9.409, 8.254], [9.236, 10.458, 5.167], [0.541, 7.594, 7.684], [8.93, 9.515, 13.132], [6.641, 9.567, 5.138], [3.904, 3.24, 8.345], [10.012, 4.357, 8.715], [6.935, 9.865, 9.689], [6.643, 8.289, 7.453], [2.371, 9.135, 10.643], [9.683, 6.934, 11.81], [2.976, 1.914, 10.287], [7.672, 0.173, 7.245], [2.213, 9.917, 11.987], [0.144, 10.117, 7.452], [0.609, 8.67, 5.283], [5.844, 3.1, 6.582], [0.024, 8.908, 8.532], [0.727, 7.261, 6.084], [7.322, 1.73, 5.058], [4.802, 4.517, 12.288], [6.395, 5.026, 15.059], [0.94, 8.87, 9.824], [1.306, 0.767, 5.527], [0.179, 10.134, 5.821], [3.566, 0.842, 9.2], [0.671, 2.4, 7.5], [7.243, 6.553, 18.994], [3.73, 6.478, 6.35], [7.495, 7.1, 5.324], [5.153, 1.057, 9.092], [7.357, 3.101, 5.965], [8.73, 8.703, 17.896], [2.039, 5.377, 17.123], [7.28, 7.082, 23.514], [9.327, 7.033, 19.028], [8.445, 0.692, 16.234], [8.428, 1.832, 23.941], [4.899, 1.819, 20.313], [8.754, 3.584, 22.128], [7.421, 3.009, 19.502], [9.108, 5.619, 17.38], [3.178, 5.329, 23.939], [0.78, 3.58, 21.936], [0.741, 8.832, 23.894], [9.198, 10.431, 19.501], [6.941, 6.751, 13.726], [8.43, 8.83, 23.942], [7.324, 2.122, 17.412], [6.029, 3.584, 21.929], [7.044, 5.704, 17.048], [3.487, 2.055, 17.172], [5.365, 7.23, 19.451], [7.281, 3.582, 23.515], [3.184, 8.836, 23.938], [5.988, 8.834, 23.883], [4.62, 8.834, 22.408], [3.628, 3.522, 18.667], [9.872, 8.833, 22.419], [3.183, 1.833, 23.938], [9.687, 8.715, 20.307], [3.5, 3.582, 22.121], [9.305, 2.68, 17.753], [3.652, 6.516, 14.862], [2.636, 8.577, 16.893], [3.504, 7.083, 22.128], [5.14, 6.248, 17.6], [4.62, 1.834, 22.408], [7.283, 0.081, 23.515], [0.739, 1.834, 23.896], [9.871, 1.834, 22.421], [2.033, 3.581, 23.518], [5.274, 0.076, 19.306], [1.502, 2.344, 16.892], [8.753, 7.086, 22.123], [5.983, 5.333, 23.886], [2.033, 7.082, 23.519], [6.03, 7.081, 21.927], [0.782, 7.085, 21.935], [6.882, 7.291, 15.799], [3.503, 0.085, 22.122], [0.703, 3.977, 18.897], [7.393, 0.436, 18.809], [2.038, 0.082, 23.52], [0.269, 0.081, 18.328], [3.409, 6.701, 16.75], [2.804, 9.034, 14.267], [9.79, 1.691, 20.344], [4.741, 5.36, 20.274], [0.736, 5.337, 23.887], [0.708, 6.638, 12.224], [8.426, 5.335, 23.938], [4.617, 5.332, 22.41], [10.487, 1.082, 16.519], [5.987, 1.835, 23.882], [3.3, 7.135, 18.982], [4.328, 3.232, 15.793], [9.34, 3.49, 19.69], [4.571, 8.918, 20.32], [8.756, 0.082, 22.129], [0.782, 0.082, 21.939], [6.031, 0.082, 21.929], [5.474, 3.586, 19.623], [9.867, 5.336, 22.414], [3.374, 0.896, 13.34], [6.914, 2.558, 15.325], [0.818, 7.211, 18.837], [7.271, 9.29, 16.489], [0.821, 10.029, 15.718], [10.012, 2.789, 15.198], [2.006, 9.047, 19.141], [5.934, 8.269, 12.87], [2.084, 6.429, 9.278], [5.77, 8.881, 18.12], [8.604, 6.259, 12.798], [6.332, 3.922, 17.611], [3.289, 0.228, 18.661], [8.705, 2.068, 13.763], [0.289, 4.191, 16.783], [9.567, 5.414, 20.298], [2.699, 7.095, 13.063], [8.868, 3.127, 11.903], [4.686, 3.823, 10.824], [2.022, 2.066, 13.597], [5.424, 1.346, 17.628], [2.214, 5.209, 19.474], [8.309, 8.638, 14.338]]}, "structure_after_r2SCAN": {"cell_angstrom": [10.5, 10.5, 29.0], "elements": "O O O O Si O Si O O O O O Si O O Si Si Si O Si Si O O O Si O Si O O Si O O O Si O O O O O Si Si O O Si O O O O O Si Si O O O O O O Si Si O Si O O O Si Si O O Si O O Si O O Hf Hf O O O O O O O O O Hf Hf O Hf O Hf Hf Hf Hf O O Hf O Hf O O O O O O O O Hf Hf O Hf Hf Hf O O O Hf O O O O O O Hf O Hf O O O O O O Hf Hf O O O Hf O O O O Hf Hf Ce O O Ce O O Ce O Lu O O O O Ce Lu O Ce O O O O Ce O", "tags": "10110000110111101011100100001110110111110001000101110100000011100101001011211212112221121211122221221211121222221122222121121111121221211112221211111111111111111111111", "positions_angstrom": [[3.176, 9.766, 9.695], [8.443, 6.073, 7.599], [3.109, 4.19, 12.74], [5.209, -0.074, 11.559], [9.724, 2.888, 8.081], [2.887, 0.908, 7.785], [4.263, 3.494, 6.753], [10.034, 6.24, 5.59], [9.521, -0.042, 13.93], [9.306, 8.301, 12.167], [4.219, 4.968, 6.086], [9.192, 6.382, 10.242], [3.414, 3.443, 9.874], [2.756, 7.565, 10.984], [5.4, 5.427, 12.545], [7.697, 0.242, 5.61], [2.0, 8.972, 15.438], [8.454, 5.959, 5.966], [7.401, 10.112, 12.799], [5.489, 2.972, 14.923], [5.786, 9.66, 12.904], [3.634, 6.554, 7.948], [2.22, 6.694, 5.784], [2.791, -0.109, 15.568], [1.938, 1.7, 6.699], [7.77, 4.581, 5.376], [6.352, 8.117, 5.87], [4.83, 7.526, 5.726], [6.975, 1.757, 10.744], [6.051, 0.51, 10.303], [7.693, 4.24, 9.682], [3.028, 2.708, 5.997], [8.935, 8.787, 8.7], [8.759, 5.348, 9.072], [8.655, 2.882, 6.893], [9.16, 2.055, 9.357], [5.016, -0.188, 14.12], [5.3, 2.811, 13.26], [2.379, 4.632, 10.034], [8.161, 2.823, 10.418], [7.491, 9.409, 8.254], [9.236, 10.458, 5.167], [0.541, 7.594, 7.684], [8.674, 9.176, 13.379], [6.641, 9.567, 5.138], [3.904, 3.24, 8.345], [10.012, 4.357, 8.715], [6.886, 9.792, 9.679], [6.643, 8.289, 7.453], [2.226, 9.096, 10.814], [9.446, 6.668, 11.888], [2.828, 1.933, 10.23], [7.672, 0.173, 7.245], [1.996, 10.028, 12.041], [0.144, 10.117, 7.452], [0.609, 8.67, 5.283], [5.844, 3.1, 6.582], [0.024, 8.908, 8.532], [0.727, 7.261, 6.084], [7.322, 1.73, 5.058], [4.66, 4.037, 12.344], [6.209, 4.45, 15.039], [0.852, 8.785, 9.881], [1.306, 0.767, 5.527], [0.179, 10.134, 5.821], [3.447, 0.78, 9.25], [0.671, 2.4, 7.5], [6.879, 5.988, 18.977], [3.73, 6.478, 6.35], [7.495, 7.1, 5.324], [5.041, 0.991, 9.167], [7.357, 3.101, 5.965], [8.352, 8.13, 17.886], [1.715, 4.839, 16.977], [6.822, 6.484, 23.421], [8.938, 6.446, 19.013], [8.131, 0.06, 16.414], [7.97, 1.235, 23.849], [4.479, 1.254, 20.206], [8.296, 2.986, 22.036], [7.059, 2.486, 19.412], [8.768, 5.064, 17.346], [2.72, 4.731, 23.847], [0.322, 2.982, 21.844], [0.283, 8.234, 23.802], [8.87, 9.828, 19.333], [6.616, 6.457, 13.746], [7.972, 8.233, 23.85], [6.994, 1.542, 17.418], [5.571, 2.987, 21.837], [6.708, 5.124, 17.016], [3.125, 1.403, 17.045], [4.991, 6.636, 19.447], [6.823, 2.984, 23.423], [2.726, 8.238, 23.846], [5.53, 8.236, 23.791], [4.162, 8.237, 22.316], [3.291, 2.907, 18.466], [9.414, 8.235, 22.327], [2.725, 1.235, 23.845], [9.33, 8.146, 20.213], [3.042, 2.984, 22.028], [8.971, 2.159, 17.674], [3.595, 6.012, 14.767], [2.427, 8.004, 16.704], [3.046, 6.485, 22.036], [4.809, 5.629, 17.587], [4.162, 1.236, 22.316], [6.825, -0.517, 23.423], [0.281, 1.236, 23.804], [9.413, 1.236, 22.328], [1.575, 2.983, 23.426], [4.93, -0.499, 19.304], [1.136, 1.723, 16.766], [8.295, 6.488, 22.031], [5.525, 4.735, 23.793], [1.575, 6.484, 23.427], [5.572, 6.483, 21.835], [0.324, 6.487, 21.842], [6.5, 6.766, 15.793], [3.045, -0.513, 22.029], [0.397, 3.404, 18.814], [6.993, -0.146, 18.874], [1.58, -0.516, 23.428], [-0.05, -0.502, 18.15], [3.159, 6.109, 16.622], [2.21, 8.169, 14.065], [9.393, 1.076, 20.236], [4.285, 4.754, 20.176], [0.278, 4.739, 23.795], [0.436, 6.207, 12.247], [7.968, 4.737, 23.846], [4.159, 4.734, 22.318], [10.14, 0.464, 16.228], [5.529, 1.237, 23.79], [2.935, 6.578, 18.834], [4.054, 2.538, 15.539], [9.008, 2.885, 19.607], [4.123, 8.344, 20.229], [8.298, -0.516, 22.037], [0.324, -0.516, 21.847], [5.573, -0.516, 21.836], [5.091, 3.001, 19.529], [9.409, 4.738, 22.322], [3.023, 0.977, 13.441], [6.717, 1.959, 15.306], [0.456, 6.656, 18.697], [6.856, 8.765, 16.55], [0.454, 9.275, 15.674], [9.517, 2.361, 15.142], [1.628, 8.488, 18.875], [5.735, 8.047, 12.905], [2.111, 6.484, 9.279], [5.404, 8.277, 18.129], [8.264, 5.992, 12.772], [5.96, 3.321, 17.475], [2.941, -0.32, 18.478], [8.363, 1.813, 13.591], [-0.056, 3.612, 16.704], [9.222, 4.819, 20.208], [2.572, 6.34, 12.92], [8.795, 3.049, 11.881], [4.739, 3.601, 10.788], [1.502, 1.869, 13.84], [5.101, 0.694, 17.525], [1.885, 4.657, 19.328], [7.987, 8.231, 14.48]]}, "run_times": ["melt and quench of 2 cells with the learned potential PET-MAD, 64 runs (167 atoms): 2,022 to 11,481 s each on 4 vCPUs (AMD EPYC, Intel Xeon).", "r²SCAN relaxation, 128 runs (167 atoms): 419 to 11,751 s each on 16 vCPUs (AMD EPYC, Intel Xeon).", "HSE06 single point, 4 runs (167 atoms): 603 to 1,278 s each on 16 vCPUs (AMD EPYC, Intel Xeon)."]}